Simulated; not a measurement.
{"material": "amorphous Zn₅₃In₂₂Ga₁₆Sn₉ oxide", "nominal_atomic_percent": {"Ga": 7.02, "In": 9.65, "O": 56.14, "Sn": 3.95, "Zn": 23.25}, "how_its_cells_were_made": "The learned potential PET-MAD-S 1.6 cooled 6 melts of about 100 atoms (starting temperature 2900 to 3500 K) at 66 to 660 K/ps, with its pressure corrected to DFT's, to 45% of their starting temperature, and then to 300 K in a few ps. VASP, in r²SCAN+rVV10 without spin, then relaxed each glass's atoms and volume at 0 K. Springs kept the hot anions from pairing. So fast a quench leaves more disorder than a real glass has, and the composition may really crystallise or unmix.", "cells": 6, "density": {"method": "The volume that VASP's r²SCAN+rVV10 gave after the learned potential's quench.", "known_error": "It was 4% from the measured density (root mean square) in 45 oxide glasses and dense films.", "g_per_cm3": 5.98}, "thermal_conductivity": {"method": "Calculated by the harmonic theory of Allen and Feldman, in r²SCAN+rVV10 without spin, by our plane-wave PAW DFT code. That relaxed each cell's atoms again at its volume, to 0.003 eV/Å, and found its force constants by perturbation theory, at 500 eV and Γ. They were interpolated to 4×4×4 wavevectors, with the long-ranged forces of the Born charges. A mode's diffusivity sums its couplings to the others by the heat flux, and we gave that sum's delta function a Gaussian's standard deviation of 0.93 to 1 meV, which is four spacings of the lower half of the modes. The modes have Bose–Einstein statistics, and the structure is frozen at every temperature. Anharmonicity, the long free paths of sound waves, any electrons' heat and a film's interfaces are left out.", "known_error": "It usually reads low, and it failed its check on films. For about 55 bulk oxide glasses at room temperature, it gave a median 0.8 of the measured value, and 0.65 to 1.1 for eight in ten. About a quarter of those were measured as diffusivities, which we multiplied by our own heat capacities. For 19 oxide and nitride films the median was 0.8 too, but that range was 0.5 to 1.6, and it predicted the changes between one laboratory's films no better than assuming none. In–Zn and In–Ga–Zn oxides read 0.45 to 0.75, and no oxide of Hf or Zr could be checked. Other temperatures are nearly unchecked, and the cold values can be much lower still, as Si₃N₄'s was at 100 K.", "numerical_tests": "In tests on three to fourteen oxide cells each, other k-points, a higher cutoff or HSE06 moved the value at 300 K by under 2%. Twice the atoms moved Al₂O₃'s by 2%, and SiO₂'s by −1 ± 8%. VASP's force constants, with our own sum, agreed within 3% in two cells.", "cautions": ["Some of these results are doubtful; see the notes after them."], "at_300_k_w_per_m_k": 0.776, "its_standard_error_over_the_cells": 0.02, "by_cell_at_300_k_w_per_m_k": {"1": 0.774, "2": 0.713, "3": 0.798, "4": 0.759, "5": 0.846, "6": 0.765}, "thermal_diffusivity_at_300_k_mm2_per_s": 0.296, "by_temperature_w_per_m_k": {"100 K": 0.449, "150 K": 0.583, "200 K": 0.673, "250 K": 0.734, "300 K": 0.776, "400 K": 0.826, "500 K": 0.853, "600 K": 0.869}, "notes_on_the_results": {"cautions": ["In cell 6, some interpolated modes away from Γ are imaginary, and are left out."]}}, "minimum_thermal_conductivity": {"method": "Cahill and Pohl's formula, for comparison, with the speeds of sound from Voigt's averages of VASP's r²SCAN+rVV10 elastic constants. For those a learned potential proposed how the ions follow a strain.", "known_error": "For about 75 oxides and nitrides, the value at 300 K was a median 1.0 times the measured one, and 0.7 to 1.6 for eight in ten. Such cells' Young's moduli average about a fifth under the measured ones, so the speeds are probably a tenth low.", "longitudinal_and_transverse_speeds_km_per_s": [5.09, 2.55], "at_300_k_w_per_m_k": 0.94, "at_high_temperature_w_per_m_k": 1.1}, "thermodynamics": {"method": "Our harmonic sums over the same r²SCAN+rVV10 modes of our DFT code, at constant volume.", "known_error": "They weren't checked against measurements. They leave out anharmonicity, expansion, the glass transition and the configurational entropy.", "heat_capacity_j_per_g_k": {"100 K": 0.202, "150 K": 0.29, "200 K": 0.356, "250 K": 0.404, "300 K": 0.439, "400 K": 0.482, "500 K": 0.505, "600 K": 0.52}, "vibrational_entropy_at_300_k_j_per_k_and_mole_of_atoms": 22.3, "zero_point_energy_mev_per_atom": 61.3}, "vibrations": {"method": "Our sums over the same harmonic r²SCAN+rVV10 modes and Allen–Feldman diffusivities of our DFT code, with the cells pooled. A participation ratio is 1 where all atoms share a mode's energy equally.", "known_error": "They weren't checked against measurements. In four cells of various glasses, VASP's wavenumbers agreed within about 5 cm⁻¹ (root mean square). So small a cell describes the lowest band poorly, and overstates a localised mode's participation ratio.", "columns": ["per cent of the modes", "their mean diffusivity in mm²/s", "per cent of the conductivity at 300 K", "their mean participation ratio at Γ", "per cent of the infrared intensity at Γ, by the Born charges of every cell"], "by_wavenumber_per_cm": {"0 to 50": [1.9, 0.781, 6.4, 0.19, 0.3], "50 to 100": [10.0, 0.431, 18.2, 0.29, 1.2], "100 to 150": [12.8, 0.383, 20.4, 0.34, 2.3], "150 to 200": [10.1, 0.352, 14.4, 0.38, 3.2], "200 to 250": [8.5, 0.285, 9.4, 0.39, 4.4], "250 to 300": [7.1, 0.196, 5.2, 0.36, 7.1], "300 to 350": [6.6, 0.182, 4.2, 0.29, 12.8], "350 to 400": [6.0, 0.204, 4.1, 0.25, 14.5], "400 to 450": [6.1, 0.229, 4.3, 0.24, 14.9], "450 to 500": [6.5, 0.228, 4.2, 0.25, 13.8], "500 to 550": [6.3, 0.221, 3.6, 0.24, 8.1], "550 to 600": [5.8, 0.191, 2.6, 0.21, 6.2], "600 to 650": [5.1, 0.167, 1.8, 0.16, 5.4], "650 to 700": [3.9, 0.109, 0.8, 0.11, 3.3], "700 to 750": [2.3, 0.06, 0.2, 0.06, 1.8], "750 to 800": [0.8, 0.019, 0.0, 0.04, 0.7], "850 to 900": [0.1, 0.006, 0.0, 0.02, 0.1]}}, "dielectric_response": {"method": "Perturbation theory in r²SCAN+rVV10 by our DFT code, on a shifted 2×2×2 mesh, with the ions' part from the harmonic modes at Γ. One soft mode can dominate that part in a cell, so these are medians over every cell.", "known_error": "These weren't themselves checked against measurements. In 356 oxide cells both constants were a median 2% above those of a method in VASP, whose static constant erred by about 25% against measured oxides. That one was 1.6 to 1.8 times too high for five of nine films with much La or Zr, and only 0.4 to 0.6 of the four highest measured constants, those of Nb₂O₅, SrTa₂O₆, LaLuO₃ and a bismuth borate.", "electronic_dielectric_constant": 4.23, "static_dielectric_constant": 13.3, "mean_born_charges_e": {"Ga": 2.91, "In": 3.24, "O": -2.07, "Sn": 3.86, "Zn": 2.12}}, "notes_on_the_results": {"remarks": ["2 of the 6 melts showed Bragg peaks at first, and ended amorphous only when cooled again, faster."]}, "run_times": ["r²SCAN+rVV10 relaxation, perturbation theory with a field and Allen–Feldman sums in our DFT code, 6 runs (98 to 105 atoms): 535 to 727 s each on 16 vCPUs (AMD EPYC, Intel Xeon)."]}